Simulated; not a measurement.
{"formula": "CoNi5As", "space_group": "P4/mmm", "property": "electric field gradients and quadrupole couplings", "method": {"name": "r²SCAN", "program": "our DFT code", "known_error": "In our tests on 74 crystals, none a known magnet or with a U, 83 quadrupole couplings lay typically 10% from the measured ones, but small ones can be far off, and in four salts with nearly degenerate d orbitals Fe's Mössbauer splittings were mostly 1.6 to 3 times too large."}, "notes": ["The gradients are for atoms at rest. Vzz is the tensor's principal value of largest size. A coupling is the size of eQVzz/h, for the isotope's tabulated quadrupole moment Q (Stone, IAEA, INDC(NDS)-0833, 2021). A site's number counts its element's sites in the structure's order.", "The gradients are those of the magnetic state, whose order, uneven filling of the orbitals or slight distortion can give a site a gradient or an asymmetry that the structure's symmetry forbids. Where it makes a site's atoms differ, the largest is given. An NQR line leaves out the hyperfine field of that order, which would split it.", "The remaining notes are on the crystal's structure and ground state.", "r²SCAN puts the magnetic metals Cr, Fe and Co too low in energy beside many of their compounds, so one that has been made can seem unstable, most of all where that element is among its competing phases.", "r²SCAN can give a metal moments that are too large, or that the real one lacks, and can choose the wrong order."], "caution": "Some of these results are doubtful; see the notes after them.", "structure": {"cell": {"a": 3.552, "c": 6.506}, "sites": [["Co", "1a", 0, 0, 0], ["Ni", "1c", 0.5, 0.5, 0], ["Ni", "4i", 0, 0.5, 0.2656], ["As", "1d", 0.5, 0.5, 0.5]], "relaxed_in": "r²SCAN", "starting_structure": "a calculated one from the Alexandria database"}, "values": {"sites": {"Co": {"Vzz_1e21_V_per_m2": -4.03, "asymmetry": 0.0, "isotope": "59Co", "quadrupole_coupling_size_MHz": 41.0, "highest_NQR_line_MHz": 8.78}, "Ni1": {"Vzz_1e21_V_per_m2": -2.45, "asymmetry": 0.0, "isotope": "61Ni", "quadrupole_coupling_size_MHz": 9.6, "highest_NQR_line_MHz": 4.8}, "Ni2": {"Vzz_1e21_V_per_m2": -1.82, "asymmetry": 0.33, "isotope": "61Ni", "quadrupole_coupling_size_MHz": 7.13, "highest_NQR_line_MHz": 3.63}, "As": {"Vzz_1e21_V_per_m2": 1.72, "asymmetry": 0.0, "Vzz_axis": "along c", "isotope": "75As", "quadrupole_coupling_size_MHz": 12.9, "highest_NQR_line_MHz": 6.47}}}, "ground_state": {"method": "r²SCAN", "program": "our DFT code", "energy_above_hull_meV_per_atom": 65, "magnetic_order": "antiferromagnetic"}, "notes_on_the_results": {"notes": ["By Löwdin's projections, As's p orbital along the axis of Vzz holds 1.29 electrons, and the two across it 1.32 each on average. These counts move charge from anions to cations, so they compare only between sites with like neighbours, and to about 0.03 electron. In our tests an imbalance of under 0.2 electron followed the gradient poorly.", "The gradient at Ni1 and Ni2 is less sure than the known error says. In our repeats of gradients over 0.3 × 10²¹ V/m² that passed our other checks, our DFT code's and VASP's sizes differed by over a quarter at 17 of 48 sites of Ni and 12 of 44 of Ir, against 4% of all others.", "At Co, Ni1 and Ni2, a coarser mesh of k-points may change the gradient by up to a quarter, or by 0.04 × 10²¹ V/m² where it is small."]}, "run_times": {"this_property": ["Our DFT code, r²SCAN single point with electric field gradients, 2 runs (14 atoms, spin-polarised): 28 s (588 k-points) and 46 s (1,176 k-points) on 16 vCPUs (AMD EPYC).", "Our DFT code, r²SCAN single point (14 atoms, 588 k-points, spin-polarised): 32 s on 16 vCPUs (AMD EPYC).", "Together these used 28 vCPU-minutes."]}}